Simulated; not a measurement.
{"formula": "AgGaS2", "space_group": "I-42d", "property": "Seebeck coefficient against doping and temperature", "of": {"carriers": "electrons"}, "method": {"name": "Boltzmann equation at a constant relaxation time, on r²SCAN's bands with spin–orbit coupling", "program": "The DFT code and BoltzTraP2 26.3.1", "known_error": "In our only tests with gaps over 1 eV in r²SCAN, on three oxides and TiCoSb, whose gaps reach 2.2 eV, it fell short of all 14 measured coefficients, typically by a third."}, "notes": ["BoltzTraP2 interpolated the bands from 440 k-points that symmetry leaves distinct, and misses further points near the edges by about 1 meV.", "Each mass is that of one parabolic band with as many electrons and the same conductivity or Seebeck coefficient.", "The values without an axis are for grains of all orientations side by side.", "While one sign of carrier conducts, the coefficient depends on how the relaxation time changes with energy, and not on its length. The second set of values has scattering in proportion to the density of states, which in doped crystals missed measurements by more, nearly always falling short, and sometimes had the wrong sign.", "The highest power factor is sought among the dopings of 10¹⁷ to 10²¹ per cm³ that give the coefficient the carriers' own sign, and leave the Fermi level within 0.5 eV of the gap.", "Doping only moves the Fermi level in the static crystal's bands, which is crude at 10²¹ per cm³. Phonon drag and polarons are left out, and whether the crystal can be so doped or so heated isn't calculated.", "The remaining notes are on the crystal's structure and ground state.", "r²SCAN puts Cu's and Ag's filled d levels too high, so such a compound's gap is typically 0.6 to 1.1 eV too narrow, and can close."], "caution": "Some of these results are doubtful; see the notes after them.", "structure": {"cell": {"a": 5.756, "c": 10.392}, "sites": [["Ag", "4a", 0, 0, 0], ["Ga", "4b", 0, 0, 0.5], ["S", "8d", 0.2893, 0.25, 0.125]], "relaxed_in": "r²SCAN", "starting_structure": "a calculated one from the Materials Project"}, "values": {"net_doping_per_cm3": [1e+18, 1e+19, 1e+20, 1e+21], "seebeck_coefficient_microvolt_per_K": {"300 K": [-278, -110, -30, null], "600 K": [-369, -183, -59, null], "900 K": [-425, -234, -87, null]}, "seebeck_coefficient_with_scattering_by_density_of_states_microvolt_per_K": {"300 K": [-227, -72, -10, null], "600 K": [-313, -132, -22, null], "900 K": [-365, -176, -37, null]}, "seebeck_coefficient_by_axis_microvolt_per_K": {"a": {"300 K": [-278, -110, -30, null], "600 K": [-369, -184, -59, null], "900 K": [-425, -234, -87, null]}, "c": {"300 K": [-277, -110, -29, null], "600 K": [-368, -183, -59, null], "900 K": [-424, -234, -86, null]}}, "conductivity_over_relaxation_time_1e18_per_ohm_m_s": {"300 K": [0.15, 1.4, 10, null], "600 K": [0.14, 1.3, 10, null], "900 K": [0.13, 1.2, 9.9, null]}, "conductivity_over_relaxation_time_by_axis_1e18_per_ohm_m_s": {"a": {"300 K": [0.14, 1.3, 10, null], "600 K": [0.13, 1.3, 10, null], "900 K": [0.12, 1.2, 9.7, null]}, "c": {"300 K": [0.15, 1.4, 11, null], "600 K": [0.14, 1.4, 11, null], "900 K": [0.13, 1.3, 10, null]}}, "undoped_seebeck_coefficient_microvolt_per_K": {"900 K": -689}, "undoped_seebeck_coefficient_with_scattering_by_density_of_states_microvolt_per_K": {"900 K": -846}, "undoped_seebeck_coefficient_by_axis_microvolt_per_K": {"a": {"900 K": -674}, "c": {"900 K": -717}}, "undoped_conductivity_over_relaxation_time_1e18_per_ohm_m_s": {"900 K": 0.00049}, "undoped_conductivity_over_relaxation_time_by_axis_1e18_per_ohm_m_s": {"a": {"900 K": 0.00048}, "c": {"900 K": 0.00051}}, "undoped_carriers_of_each_sign_per_cm3": {"900 K": 3500000000000000.0}, "fermi_level_above_the_conduction_band_bottom_eV": {"300 K": [-0.01, 0.08, 0.35, null], "600 K": [-0.09, 0.05, 0.34, null], "900 K": [-0.19, 0.01, 0.33, null]}, "conductivity_mass_in_electron_masses": {"300 K": [0.19, 0.2, 0.27, null], "600 K": [0.21, 0.22, 0.27, null], "900 K": [0.22, 0.23, 0.28, null]}, "seebeck_mass_in_electron_masses": {"300 K": [0.18, 0.19, 0.21, null], "600 K": [0.19, 0.19, 0.22, null], "900 K": [0.2, 0.2, 0.22, null]}, "highest_power_factor_over_relaxation_time_1e10_W_per_m_K2_s": {"300 K": 1.7, "600 K": 4.6, "900 K": 8.3}, "doping_at_that_power_factor_per_cm3": {"300 K": 7e+18, "600 K": 2e+19, "900 K": 4e+19}, "seebeck_coefficient_at_that_power_factor_microvolt_per_K": {"300 K": -136, "600 K": -136, "900 K": -138}, "gap_of_these_bands_eV": 1.56}, "ground_state": {"method": "r²SCAN", "program": "dft", "energy_above_hull_meV_per_atom": 0, "magnetic_order": "none"}, "notes_on_the_results": {"notes": ["The bands have a gap of 1.56 eV, against a gap of 1.57 eV without spin–orbit coupling.", "Within 0.3 eV of their bottom, the conduction bands have minima at Γ (one valley).", "The undoped values hang on the gap, and the coefficient above all on the assumption that electrons and holes have the same relaxation time. At 900 K they hold only for a perfect crystal, since a real one's defects can outnumber so few carriers. At 900 K the coefficient can be tens of μV/K off, since the sums count no state over 18 kT from the Fermi level. At 300 and 600 K the gap is too wide for the sums to give them.", "A null Seebeck coefficient at one doping is where the Fermi level would lie over 0.5 eV beyond the gap, which wasn't calculated.", "The remaining notes are on the crystal's structure and ground state.", "The crystal's relaxation began in space group Cc with 8 atoms in the primitive cell, and ended within 0.03 Å of the higher symmetry of space group I-42d."]}, "run_times": {"this_property": ["r²SCAN+SOC single point with band energies, 4 runs (8 atoms, 60 k-points): from 16 s (bands at 5 k-points) to 97 s (bands at 198 k-points) on 16 vCPUs, summing to 3.9 min.", "BoltzTraP2, band interpolation and Boltzmann transport (8 atoms, 10 bands, 440 irreducible k-points): 22 s on 4 vCPUs (AMD EPYC).", "BoltzTraP2, band interpolation and search for valleys (8 atoms, 10 bands, 440 irreducible k-points): 21 s on 4 vCPUs (AMD EPYC).", "Together these used 65 vCPU-minutes."]}}